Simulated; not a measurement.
{"formula": "MnAuZn", "space_group": "P-62m", "property": "magnetocrystalline anisotropy and orbital moments", "method": {"name": "r²SCAN with spin–orbit coupling, in the projected form, by second variation, summed by tetrahedra, without the spins' canting", "program": "dft", "known_error": "On 20 ferromagnetic metals in our tests, given their measured structures and orders, it had the measured easy direction for 16 and the anisotropy constant within a factor of two for 10, but another order can reverse its sign. r²SCAN has no unique form for spins that can tilt. On 60 random magnets with small cells, in the DFT code but with smearing, older PAW data and coarser k-meshes, the spin–orbit part in its multicollinear form, which we trust less, differed from the projected form's by a median of 21%, and had the other sign for 6."}, "notes": ["With so heavy an element, second variation can be a third off a self-consistent result.", "The anisotropy is for 0 K, and includes the dipolar energy. We haven't tested the orbital moments against measurements.", "An element's sites are numbered as they come in the structure.", "The remaining notes are on the crystal's structure and ground state.", "r²SCAN can give a metal moments that are too large, or that the real one lacks, and can choose the wrong order.", "r²SCAN's large moments on Mn made several metals' volumes over 5% too large in our tests."], "structure": {"cell": {"a": 7.394, "c": 3.024}, "sites": [["Mn", "3f", 0.3744, 0, 0], ["Au", "1a", 0, 0, 0], ["Au", "2d", "1/3", "2/3", 0.5], ["Zn", "3g", 0.7047, 0, 0.5]], "relaxed_in": "r²SCAN", "starting_structure": "a calculated one from the Alexandria database"}, "values": {"anisotropy_constant_MJ_per_m3": -6.58, "anisotropy_energy_meV_per_magnetic_atom": -2.0, "easy_plane_at_right_angles_to": "c", "direction_is_clear_of_the_k_point_error": true, "field_that_turns_it_out_of_the_plane_T": 17, "spin_magnetisation_T": 0.99, "orbital_moments_μB": {"spins along c": {"Mn": -0.006, "Au1": 0.031, "Au2": 0.045, "Zn": -0.002}, "spins along a": {"Mn": -0.012, "Au1": 0.021, "Au2": 0.039, "Zn": -0.003}}}, "ground_state": {"method": "r²SCAN", "program": "dft", "energy_above_hull_meV_per_atom": 22, "magnetic_order": "ferromagnetic"}, "notes_on_the_results": {"notes": ["Spin–orbit coupling is added to the collinear state by second variation. In r²SCAN the spin moments within atomic spheres are Mn 4.10, Au1 0.03, Au2 0.08, Zn −0.07 μB.", "The spins lie in the plane at right angles to c. Along c they cost 1.96 meV per magnetic atom more, so K = −6.58 MJ/m³, to within about 0.49 from the k-points and how they are summed.", "In meV per magnetic atom, the energy along a less that along c is made of −1.73 from spin–orbit coupling in second variation with smearing, −0.29 from removing the smearing and +0.06 from the dipolar fields between the atoms (without a sample's shape). Half the change in each element's spin–orbit energy is Mn −0.08, Au −1.43, Zn −0.07. That splits what two elements cause together equally between them, and would add up to the first part if second order were exact.", "Orbital moments are means over a site's atoms, projected on orthogonalised (Löwdin) atomic orbitals, in second variation, and positive where parallel to the atom's spin.", "As a magnet it has no easy axis, and so no magnetic hardness.", "The dipolar part is summed over the spin density of the run without spin–orbit coupling. It leaves out each atom's field on itself, taking an atom to be all the points that lie nearest to it.", "In its projected form, r²SCAN sees the spin density only along the direction that is being tested, so a tilt of the spins away from that direction has no exchange field. Symmetry lets the spins cant when they lie along some of these directions. The projected form leaves out the energy of that canting, which can exceed the whole anisotropy, and reverse its sign.", "The finest k-mesh has 8,100 points. The directions' energies are summed on it by tetrahedra, which have no smearing but converge more slowly with the k-mesh. The density, the spin and orbital moments and the elements' shares have a Gaussian smearing of 0.1 eV. The PAW data and the cutoff, of 528 eV, are the defaults of the DFT code."]}, "run_times": {"this_property": ["r²SCAN single point (9 atoms, 300 k-points, spin-polarised): 21 s on 4 vCPUs (Intel Xeon).", "NumPy and SciPy, dipolar sum over the spin density: 4 s on 4 vCPUs (Intel Xeon).", "r²SCAN single point with force-theorem magnetic anisotropy, continued from the converged state, 2 runs (9 atoms, 300 k-points, spin-polarised): 3.0 min (2,400-point k-mesh for the non-self-consistent bands) and 6.6 min (8,100-point k-mesh for the non-self-consistent bands) on 4 vCPUs (Intel Xeon).", "Together these used 40 vCPU-minutes."]}}